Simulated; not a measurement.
{"formula": "Mg3Rh2IrSn3", "space_group": "P-62m", "property": "relaxed structure and formation energy", "method": {"name": "r²SCAN", "program": "dft", "known_error": "On alloys and other crystals with few anions or none in our tests, it missed measured formation enthalpies by 0.05 eV per atom and volumes by 1.5% on average. Its competing phases and elements may have used any of our builds. Put on one zero, their energies agreed within 0.13 meV per atom in nine of ten, but about one magnetic run in fifty ended in another state."}, "notes": ["A learned potential took the relaxation's first steps, and DFT finished it. No distortion of lower symmetry was looked for, except any that an order of spins or orbitals brings, so the crystal may be unstable against one.", "The values with spin–orbit coupling rest on a further run, with no atom moved. All the others leave it out.", "The hull is built from a list of measured and predicted phases of these elements, in the same method. Most of those were relaxed by a learned potential and then loosely by DFT, which in a few left the potential's cell as it was.", "In our tests the cohesive energies of 22 transition metals missed by 0.4 eV per atom on average, and a compound carries its elements' errors in proportion.", "The states at the Fermi level are averaged over about 0.1 eV.", "The formation energy is relative to hcp Mg, fcc Rh, fcc Ir and grey Sn.", "Our list of phases has no other structure of this formula, so none was compared.", "r²SCAN puts grey tin, the reference for Sn, about 0.1 eV per atom too far below white tin, the metal (against the real difference in Mehl et al., arXiv:2010.07168). So a metal's formation energy can be about 0.1 eV too high for each Sn atom, as our fit to measured intermetallics also finds, with a wide scatter. That changes its energy above the hull only where elemental Sn is a competing phase."], "structure": {"cell": {"a": 7.509, "c": 3.241}, "sites": [["Mg", "3f", 0.2794, 0, 0], ["Rh", "2c", "1/3", "2/3", 0], ["Ir", "1b", 0, 0, 0.5], ["Sn", "3g", 0.6276, 0, 0.5]], "relaxed_in": "r²SCAN", "before_relaxation": {"source": "a calculated one from the Alexandria database", "space_group": "P-62m", "cell": {"a": 7.542, "c": 3.302}, "sites": [["Mg", "3f", 0.2788, 0, 0], ["Rh", "2c", "1/3", "2/3", 0], ["Ir", "1b", 0, 0, 0.5], ["Sn", "3g", 0.6264, 0, 0.5]]}}, "values": {"formation_energy_eV_per_atom": -0.412, "energy_above_hull_meV_per_atom": 92, "cohesive_energy_eV_per_atom": 4.07, "band_gap_eV": 0.0, "states_at_fermi_level_per_eV_per_atom": 0.41, "unenhanced_sommerfeld_coefficient_mJ_per_K2_per_mol_of_atoms": 0.98, "density_g_per_cm3": 8.68, "volume_Å3_per_atom": 17.59, "magnetic_order": "none", "formation_energy_with_spin_orbit_eV_per_atom": -0.404, "band_gap_with_spin_orbit_eV": 0.0, "states_at_fermi_level_with_spin_orbit_per_eV_per_atom": 0.42, "dimensions_of_bonding": 3, "is_polar": false, "nearest_neighbours_Å": {"Mg–Ir": 2.65, "Mg–Rh": 2.73, "Ir–Sn": 2.8}, "neighbours": {"Mg": "2 Ir at 2.65 Å, 2 Rh at 2.73 Å, 6 Sn (4 at 3.00 and 2 at 3.08 Å) and 2 Mg at 3.24 Å", "Rh": "3 Mg at 2.73 Å, 6 Sn at 2.87 Å and 2 Rh at 3.24 Å", "Ir": "6 Mg at 2.65 Å and 3 Sn at 2.80 Å", "Sn": "1 Ir at 2.80 Å, 4 Rh at 2.87 Å, 6 Mg (4 at 3.00 and 2 at 3.08 Å) and 2 Sn at 3.24 Å"}, "shortest_distances_of_other_pairs_Å": {"Ir–Ir": 3.24}, "lowest_mixture_of_other_formulas": [{"formula": "Mg2IrSn", "space_group": "P6_3/mmc", "share_of_atoms": 0.444, "formation_energy_eV_per_atom": -0.452, "structure_is_from": "OQMD"}, {"formula": "MgRh2Sn", "space_group": "Fm-3m", "share_of_atoms": 0.296, "formation_energy_eV_per_atom": -0.668, "structure_is_from": "the Materials Project"}, {"formula": "MgRhSn2", "space_group": "Cmcm", "share_of_atoms": 0.148, "formation_energy_eV_per_atom": -0.402, "structure_is_by_analogy": true}, {"formula": "RhSn2", "space_group": "Fm-3m", "share_of_atoms": 0.111, "formation_energy_eV_per_atom": -0.407, "structure_is_by_analogy": true}], "energy_above_that_mixture_meV_per_atom": 92}, "notes_on_the_results": {"notes": ["No lower state came from starting with parallel or opposed spins."]}, "run_times": {"relaxation_and_ground_state": ["The learned potential PET-MAD, first guess at the structure, which DFT may not use (9 atoms): 17 s on 4 vCPUs (AMD EPYC).", "r²SCAN single point, 11 runs: from 13 s (9 atoms, 275 k-points, light settings) to 72 s (18 atoms, 150 k-points, spin-polarised, light settings) on 4 vCPUs (Intel Xeon), summing to 5.8 min.", "r²SCAN single point (18 atoms, 198 k-points, spin-polarised, light settings): 40 s on 16 vCPUs (Intel Xeon).", "r²SCAN relaxation (9 atoms, 300 k-points, 6 steps): 43 s on 4 vCPUs (Intel Xeon).", "r²SCAN single point with band energies (9 atoms, 324 k-points, bands at 144 k-points): 16 s on 16 vCPUs (Intel Xeon).", "r²SCAN single point with density of states (9 atoms, 144 k-points, 1,152-point k-mesh for the density of states): 25 s on 4 vCPUs (Intel Xeon).", "r²SCAN+SOC single point with density of states (9 atoms, 144 k-points, 1,152-point k-mesh for the density of states): 29 s on 16 vCPUs (Intel Xeon).", "Together these used 51 vCPU-minutes."]}}